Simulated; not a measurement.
{"material": "amorphous SiO₂/largely crystalline HfO₂ with an oxide layer of 50% Ce and 50% Dy", "family": "dipole layers between amorphous silica and largely crystalline hafnia", "design": {"dopant": "Ce", "codopant": "Dy", "share": 50}, "added_cations_1e14_per_cm2": {"Ce": 3.63, "Dy": 3.63}, "method": "Learned potentials made this structure. NEP89 quenched the two films, and PET-MAD relaxed them, and then, with every mass set to 25 u, melted the middle of the stack at 5000 K, held it at 3200 K for 4.5 ps, cooled it to 1400 K in 9 ps and then to 100 K, and relaxed it. r²SCAN in our DFT code at 500 eV (PAW, Γ point, dipole correction) then relaxed it for up to 12 steps, towards 0.12 eV/Å. Atoms tagged 0 stayed where the potentials put them, and those tagged 2 moved as one body. The undoped stacks' and crystalline oxides' values were calculated beforehand in our DFT code, with the same PAW files. A threshold shift is the vacuum step of a blank, which is the same stack with a layer of HfO₂, less this stack's. The learned potential is poor for open 4f shells, so it melted Y in place of Dy, and only the DFT relaxation tells the two apart. There Dy is trivalent, with its 4f electrons held in the core, so their levels are left out of the gap.", "check_against_measurements": "This method missed its check: for six elements, differences between mean shifts were 0.32 V off, where 0.25 was allowed and predicting no change gives 0.44. That supports a large change's direction, and not its size. The other quantities are unchecked. No measured shift was compared for Ce. Measured with Dy alone, in other stacks: about −0.25 V from a 1 nm cap, of which an unknown share reached the interface (Van Elshocht et al., Journal of Vacuum Science and Technology B 27, 209, 2009).", "limits": "There is no silicon channel, gate metal or fixed charge, and the layer was put at the interface by hand. The potentials have no explicit long-range electrostatics. PET-MAD's energies favour large dipoles more than r²SCAN's do, so it probably exaggerates differences between layers. The slab's free faces can set its gap. The melt's height is fixed by an assumed volume for each oxide, which the added thickness mostly repeats.", "note": "This is one small glass. Its step scatters from glass to glass by 0.6 to 1.2 V, depending on the layer, so only the mean of many is a prediction. A state's shares are as our DFT code divides it among the atoms, and another division would give other shares.", "caution": "Some of these results are doubtful; see the notes after them.", "zero_of_the_shifts": "The blank only adds HfO₂ to HfO₂, which should shift nothing, yet its vacuum step lies 0.26 ± 0.05 V from that of the stack with no layer, for an unknown cause. So the zero of these shifts is unsure by about that much, and those from the blank were mostly more negative than the measured ones.", "threshold_shift_of_all_cells_V": {"mean": -0.493, "standard_error": 0.064, "cells": 121, "mean_from_the_stack_with_no_layer": -0.224}, "r2SCAN": {"vacuum_step_hafnia_less_silica_eV": -0.92, "slab_gap_eV": 1.618, "highest_filled_state_shares": {"O": 0.94, "Si": 0.0, "Hf": 0.02, "Ce": 0.02, "Dy": 0.01}, "lowest_empty_state_shares": {"O": 0.03, "Si": 0.0, "Hf": 0.0, "Ce": 0.97, "Dy": 0.0}, "threshold_shift_V": -0.078, "largest_force_left_eV_per_angstrom": 0.09, "dopants": {"Ce": {"effective_coordination_number": 5.05, "oxygen_bond_angstrom": 2.216, "share_of_its_oxygens_on_Si": 0.0, "share_of_its_oxygens_on_Hf": 0.83}, "Dy": {"effective_coordination_number": 5.11, "oxygen_bond_angstrom": 2.244, "share_of_its_oxygens_on_Si": 0.15, "share_of_its_oxygens_on_Hf": 0.8}}, "Si_O_Si_bridges": 46, "oxygens_on_one_Si": 4, "O_O_bonds": 0}, "structure_from_the_learned_potentials": {"cell_angstrom": [10.5, 10.5, 30.0], "elements": "O O Si Si Si Si O Si O O O Si O O O O O O O O Si Si Si Si O O O O O O O Si O O O O O O Si O Si O O O Si Si Si Si O O Si Si Si O O O Si O O O O O O Si Si Si O O O O O O Hf O O O Hf O Hf O O Hf Hf O Hf O O O O Hf O Hf Hf O O O O O O O O O O O O O O O O Hf O O Hf Hf O Hf O O O O Hf Hf Hf O Hf Hf Hf Hf O O O O O O Hf O O O O Hf Hf O O Hf Ce O O O O Ce O O O Dy O O Dy Dy O Dy Ce Ce O O O O", "tags": "0100001111100111010100100100001000100110110110111110111110110001001100001121112222212221222111221122212121111112122221121212122112112221121121211111111111111111111111", "positions_angstrom": [[1.488, 1.186, 7.224], [3.568, 1.478, 10.104], [5.208, 3.607, 6.568], [2.001, 6.512, 8.789], [0.108, 1.765, 7.918], [2.524, 10.424, 6.998], [0.253, 3.842, 11.35], [7.986, 1.077, 12.157], [1.52, 1.632, 11.795], [3.6, 3.224, 12.042], [6.889, 2.277, 12.258], [10.142, 4.735, 8.218], [2.964, 9.984, 8.517], [9.67, 9.055, 10.904], [4.886, 9.784, 10.558], [8.021, 0.331, 13.574], [0.076, 7.246, 5.424], [7.286, 8.981, 15.258], [6.92, 10.474, 6.436], [5.684, 9.746, 13.282], [5.449, 0.636, 6.77], [6.545, 5.991, 6.709], [4.181, 4.723, 11.799], [3.738, 6.014, 6.433], [5.057, 3.62, 8.184], [6.656, 3.898, 10.242], [7.717, 6.801, 5.954], [5.443, 2.107, 6.091], [2.614, 6.814, 5.6], [1.752, 9.341, 6.066], [2.258, 7.073, 10.295], [5.653, 4.68, 9.247], [9.348, 0.839, 7.409], [1.266, 7.563, 7.793], [7.618, 7.917, 10.957], [9.539, 5.99, 7.398], [3.376, 6.123, 8.018], [3.7, 8.32, 12.206], [9.525, 4.836, 10.997], [9.103, 8.836, 6.539], [4.555, 9.655, 12.142], [0.202, 1.783, 9.535], [10.342, 3.314, 7.438], [9.427, 1.709, 11.875], [6.873, 3.82, 11.833], [9.23, 7.217, 6.354], [3.101, 1.75, 11.623], [6.765, 10.249, 14.457], [4.473, 5.147, 10.265], [9.132, 4.452, 9.469], [0.216, 2.233, 11.094], [4.172, 0.146, 9.395], [2.524, 7.221, 11.929], [8.317, 4.552, 12.131], [9.865, 6.386, 11.046], [9.088, 7.507, 13.293], [9.127, 7.683, 11.715], [7.96, 9.428, 8.633], [1.054, 10.229, 14.91], [7.552, 0.158, 10.904], [6.523, 4.466, 6.142], [3.907, 4.44, 6.005], [3.986, 0.092, 6.25], [8.156, 9.306, 10.241], [1.427, 7.761, 6.176], [8.323, 10.082, 7.207], [5.641, 4.612, 12.587], [3.212, 5.801, 12.448], [5.176, 6.732, 6.242], [1.083, 5.178, 8.829], [6.45, 5.825, 8.36], [5.37, 0.556, 8.39], [9.306, 4.215, 18.624], [6.878, 3.484, 14.94], [7.564, 4.238, 22.753], [2.409, 2.81, 20.283], [1.139, 5.156, 16.622], [2.361, 0.026, 17.125], [7.565, 8.019, 24.132], [0.569, 6.772, 22.551], [4.064, 4.244, 22.763], [5.815, 5.355, 23.037], [4.063, 8.022, 24.138], [0.166, 5.768, 18.513], [5.815, 0.11, 23.045], [0.565, 4.243, 22.763], [9.314, 1.473, 24.525], [8.968, 1.007, 16.75], [2.314, 1.478, 24.532], [4.064, 2.774, 24.156], [5.815, 1.475, 24.523], [7.152, 7.58, 16.596], [7.515, 1.652, 20.391], [7.566, 2.845, 18.681], [2.315, 9.17, 24.569], [2.314, 3.922, 24.576], [8.917, 6.893, 15.999], [3.592, 8.53, 15.139], [9.311, 3.918, 24.574], [0.567, 9.497, 22.753], [4.057, 1.525, 22.57], [7.334, 0.266, 18.952], [2.313, 6.728, 24.516], [4.426, 5.705, 18.651], [7.563, 1.52, 22.567], [0.541, 3.383, 17.58], [0.218, 5.01, 14.943], [5.757, 5.482, 20.865], [9.543, 2.918, 20.188], [4.144, 6.741, 20.372], [5.843, 0.4, 20.975], [4.052, 6.773, 22.552], [5.908, 4.338, 18.935], [0.566, 8.02, 24.137], [5.817, 9.166, 24.564], [2.315, 0.116, 23.05], [7.565, 9.493, 22.746], [0.851, 8.485, 19.147], [5.409, 8.635, 17.303], [4.063, 9.497, 22.753], [7.417, 2.281, 16.619], [0.564, 2.773, 24.157], [4.05, 1.689, 20.526], [9.316, 6.723, 24.504], [0.688, 1.862, 20.503], [9.314, 5.354, 23.036], [2.314, 5.36, 23.041], [5.71, 9.509, 19.091], [5.496, 3.235, 17.25], [5.818, 3.92, 24.575], [9.251, 0.452, 20.884], [2.296, 0.265, 20.892], [5.813, 6.726, 24.503], [0.566, 1.525, 22.57], [7.564, 2.771, 24.153], [3.282, 2.182, 15.186], [9.398, 5.518, 20.842], [9.313, 9.163, 24.562], [2.278, 6.019, 20.835], [2.324, 9.866, 18.976], [9.316, 0.11, 23.046], [5.717, 8.118, 20.485], [7.563, 6.767, 22.549], [0.43, 6.764, 20.301], [3.195, 0.051, 15.08], [3.674, 0.52, 12.543], [1.302, 7.585, 12.856], [6.152, 0.874, 15.452], [5.828, 6.178, 16.0], [9.347, 9.596, 19.049], [1.563, 7.141, 16.424], [7.558, 5.437, 18.677], [5.655, 2.877, 20.323], [0.304, 8.026, 14.696], [3.541, 8.257, 19.107], [4.195, 0.41, 18.994], [8.598, 5.116, 14.818], [7.582, 6.88, 20.358], [8.672, 3.908, 16.665], [0.548, 1.366, 16.643], [4.762, 3.792, 15.302], [3.807, 7.162, 16.731], [7.651, 8.253, 18.485], [9.359, 8.152, 20.577], [0.581, 0.696, 18.853], [3.108, 4.96, 16.187]]}, "structure_after_r2SCAN": {"cell_angstrom": [10.5, 10.5, 30.0], "elements": "O O Si Si Si Si O Si O O O Si O O O O O O O O Si Si Si Si O O O O O O O Si O O O O O O Si O Si O O O Si Si Si Si O O Si Si Si O O O Si O O O O O O Si Si Si O O O O O O Hf O O O Hf O Hf O O Hf Hf O Hf O O O O Hf O Hf Hf O O O O O O O O O O O O O O O O Hf O O Hf Hf O Hf O O O O Hf Hf Hf O Hf Hf Hf Hf O O O O O O Hf O O O O Hf Hf O O Hf Ce O O O O Ce O O O Dy O O Dy Dy O Dy Ce Ce O O O O", "tags": "0100001111100111010100100100001000100110110110111110111110110001001100001121112222212221222111221122212121111112122221121212122112112221121121211111111111111111111111", "positions_angstrom": [[1.488, 1.186, 7.224], [3.567, 1.479, 10.098], [5.208, 3.607, 6.568], [2.001, 6.512, 8.789], [0.108, 1.765, 7.918], [2.524, 10.424, 6.998], [0.232, 3.806, 11.344], [7.942, 1.05, 12.111], [1.508, 1.609, 11.805], [3.611, 3.188, 12.058], [6.844, 2.25, 12.194], [10.142, 4.735, 8.218], [2.964, 9.984, 8.517], [9.608, 9.018, 10.926], [4.864, 9.73, 10.518], [7.965, 0.305, 13.524], [0.076, 7.246, 5.424], [7.247, 8.958, 15.202], [6.92, 10.474, 6.436], [5.671, 9.65, 13.211], [5.449, 0.636, 6.77], [6.545, 5.991, 6.709], [4.15, 4.702, 11.764], [3.738, 6.014, 6.433], [5.057, 3.62, 8.184], [6.66, 3.9, 10.225], [7.717, 6.801, 5.954], [5.443, 2.107, 6.091], [2.614, 6.814, 5.6], [1.752, 9.341, 6.066], [2.239, 7.07, 10.283], [5.653, 4.68, 9.247], [9.348, 0.839, 7.409], [1.266, 7.563, 7.793], [7.561, 7.863, 10.884], [9.539, 5.99, 7.398], [3.376, 6.123, 8.018], [3.655, 8.272, 12.169], [9.507, 4.797, 10.981], [9.103, 8.836, 6.539], [4.533, 9.587, 12.095], [0.212, 1.759, 9.532], [10.342, 3.314, 7.438], [9.396, 1.663, 11.834], [6.845, 3.8, 11.816], [9.23, 7.217, 6.354], [3.089, 1.722, 11.615], [6.707, 10.206, 14.39], [4.44, 5.118, 10.236], [9.123, 4.416, 9.452], [0.201, 2.198, 11.09], [4.172, 0.146, 9.395], [2.472, 7.185, 11.915], [8.294, 4.516, 12.112], [9.834, 6.35, 10.992], [8.956, 7.376, 13.229], [9.052, 7.617, 11.664], [7.96, 9.428, 8.633], [0.83, 10.132, 14.798], [7.493, 0.127, 10.872], [6.523, 4.466, 6.142], [3.907, 4.44, 6.005], [3.986, 0.092, 6.25], [8.113, 9.276, 10.233], [1.427, 7.761, 6.176], [8.323, 10.082, 7.207], [5.618, 4.628, 12.531], [3.148, 5.75, 12.413], [5.176, 6.732, 6.242], [1.083, 5.178, 8.829], [6.45, 5.825, 8.36], [5.37, 0.556, 8.39], [9.166, 4.168, 18.472], [6.74, 3.443, 14.776], [7.395, 4.137, 22.534], [2.247, 2.708, 20.053], [0.991, 5.06, 16.441], [2.192, -0.102, 16.946], [7.396, 7.918, 23.913], [0.4, 6.671, 22.332], [3.895, 4.143, 22.544], [5.646, 5.254, 22.817], [3.894, 7.921, 23.919], [0.027, 5.704, 18.312], [5.646, 0.009, 22.826], [0.395, 4.142, 22.543], [9.145, 1.372, 24.306], [8.83, 0.988, 16.571], [2.144, 1.377, 24.313], [3.895, 2.673, 23.937], [5.646, 1.374, 24.304], [7.008, 7.508, 16.485], [7.348, 1.586, 20.186], [7.423, 2.824, 18.513], [2.146, 9.069, 24.35], [2.145, 3.821, 24.356], [8.798, 6.861, 15.922], [3.434, 8.422, 14.947], [9.142, 3.817, 24.355], [0.398, 9.396, 22.534], [3.888, 1.424, 22.35], [7.177, 0.231, 18.734], [2.144, 6.627, 24.297], [4.271, 5.619, 18.43], [7.394, 1.419, 22.348], [0.4, 3.306, 17.428], [0.057, 4.965, 14.771], [5.596, 5.384, 20.64], [9.389, 2.821, 20.004], [3.974, 6.646, 20.156], [5.682, 0.3, 20.755], [3.883, 6.672, 22.333], [5.759, 4.274, 18.746], [0.397, 7.919, 23.918], [5.647, 9.065, 24.345], [2.145, 0.015, 22.831], [7.395, 9.392, 22.527], [0.684, 8.395, 18.971], [5.252, 8.576, 17.114], [3.894, 9.396, 22.534], [7.297, 2.263, 16.453], [0.395, 2.672, 23.938], [3.885, 1.596, 20.311], [9.146, 6.622, 24.285], [0.531, 1.766, 20.289], [9.145, 5.253, 22.817], [2.145, 5.259, 22.822], [5.573, 9.439, 18.909], [5.349, 3.155, 17.062], [5.648, 3.819, 24.356], [9.087, 0.357, 20.669], [2.132, 0.171, 20.681], [5.644, 6.625, 24.284], [0.397, 1.424, 22.351], [7.395, 2.67, 23.934], [3.076, 2.084, 15.042], [9.224, 5.416, 20.591], [9.144, 9.062, 24.343], [2.112, 5.924, 20.619], [2.169, 9.757, 18.787], [9.147, 0.009, 22.826], [5.529, 8.029, 20.288], [7.394, 6.666, 22.33], [0.271, 6.683, 20.095], [2.992, -0.073, 14.923], [3.664, 0.466, 12.49], [1.226, 7.549, 12.8], [6.041, 0.847, 15.322], [5.714, 6.133, 15.808], [9.191, 9.526, 18.88], [1.428, 7.041, 16.275], [7.383, 5.403, 18.441], [5.488, 2.778, 20.108], [0.159, 7.954, 14.628], [3.352, 8.134, 18.887], [4.029, 0.311, 18.786], [8.44, 5.126, 14.686], [7.412, 6.808, 20.156], [8.549, 3.88, 16.499], [0.407, 1.295, 16.466], [4.585, 3.639, 15.124], [3.677, 7.058, 16.546], [7.458, 8.218, 18.364], [9.201, 8.063, 20.396], [0.418, 0.592, 18.641], [2.959, 4.871, 15.985]]}, "notes_on_the_results": {"known_limit": "Where our DFT code holds a lanthanide's 4f shell in the core, it uses pslibrary's PAW files with an added f projector. That projector was set by agreement with VASP, so a repeat in VASP isn't wholly independent. "}, "run_times": ["melt and quench of 2 cells with the learned potential PET-MAD, 64 runs (166 atoms): 2,069 to 6,482 s each on 4 vCPUs (AMD EPYC, Intel Xeon).", "r²SCAN relaxation in our DFT code, 128 runs (166 atoms): 449 to 12,205 s each on 16 vCPUs (AMD EPYC, Intel Xeon).", "HSE06 single point in our DFT code, 3 runs (166 atoms): 586 to 864 s each on 16 vCPUs (AMD EPYC, Intel Xeon)."]}